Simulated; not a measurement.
{"step": "Si• + HF → Si–F + H", "site": "a dangling bond on Si, backed by three Si", "place": "0.9 Å into the Si from interface 1, the upper (001) face of Si under Al₂O₃", "stack": "Al₂O₃ on Si(001)", "series": ["a molecule that passivates one dangling bond and frees an H atom (at H108, a dangling bond on Si, backed by three Si) in a stack of Al₂O₃ on Si(001), by the molecule", "the step X• + HF → X–F + H (X is the site's own atom), at the dangling bonds in a stack of Al₂O₃ on Si(001)"], "model": "The clean cell has 255 atoms and is 10.9 × 10.9 Å in the plane. It repeats 17 Å of Si and 15 Å of amorphous Al₂O₃, with no vacuum. The cell is a periodic stack of 17 Å of Si(001), at its own r²SCAN lattice in the plane, and 15 Å of amorphous Al₂O₃, of about 3.2 g/cm³. The channel's two faces have 24 Si–O and 4 Si–H bonds, and 2 Si–Si between their own atoms. The film has just enough oxygen to close every shell. The learned potentials NEP89 and PET-MAD melted the film and cooled it over about 110 ps, with restraints that kept the faces' chosen bonds, the layers and a small dipole, and kept it from crystallising. It was chosen from several such quenches for a clean gap and a weak field in the channel, in r²SCAN. r²SCAN made and undid 12 defects in it, to let it settle, and relaxed its atoms and its period. A real interface has many local structures, and this is only one model. The disorder of so small a cell leaves a built-in field of about 0.7 V/nm in the film, in HSE06, which shifts its levels with depth.", "method": "Plane-wave PAW DFT in our DFT code, with waves that fade out about a cutoff of 510 eV and end at 561, the one k-point (¼, ¼, ¼) and 0.01 eV of Gaussian smearing. A model of springs sketched routes for this step, with its possible partners and the sides from which they meet. PET-MAD and another learned potential followed those, and proposed 3 routes. The meta-GGA r²SCAN took a single point at each one's top, and relaxed the ends of the lowest 1, with all atoms free in a fixed lattice. It ran a climbing-image nudged elastic band of five inner images on 1 of them. The screened hybrid HSE06 then relaxed that route's ends and band again. The values in the double range-separated hybrid HISS and the long-range corrected hybrid LC-ωPBE are single points on HSE06's structures. The values in r²SCAN+rVV10 and the GGA RPBE are single points on r²SCAN's structures. The periodic images of each stage's fitted dipole are removed by this study's own model of layered dielectrics. Every functional's start, top and end were solved with a search for lower electronic states. This is one step at one site of one model, and another mechanism can be lower. The energies have no vibrations, tunnelling or temperature.", "known_errors": "Against 10 measured activation energies of H₂'s reaction with dangling bonds and of the H's loss, with zero-point terms, HSE06 was 0.35 eV off on average (16% of their size). That missed our marks, but beat predicting no change between like cases. The others' mean misses were: HISS 0.36 eV (17%), r²SCAN 0.39 eV (18%). At the Si and Ge of a channel, its barriers counted from H₂ in the gas were on average 0.33 eV too low (21%), and its energies to free an H atom 0.48 eV too high (18%). Some of the measured barriers count from H₂ dissolved in the oxide, which could move that first error by 0.1 eV (6%) either way. Those are all in Si, SiGe, SiC or SiO₂, and no other material's, passivant's or step's energy was checked. In 162 cases drawn at random, a wider search from another seed found a top over 0.1 eV lower in r²SCAN for 11, by up to 1.05 eV (65% of its barrier). In 124 cases, VASP's r²SCAN barrier on the same structures differed by 0.01 eV on average (0.9%). A site alone was relaxed once from the clean stack's structure, with no search for lower forms. ", "notes": ["In HSE06 and r²SCAN the start reacted as it relaxed, so it was relaxed again with Si97–F256 held apart, at about a learned potential's distance. It is no minimum, and energies that count from it depend on that distance.", "In HSE06 and r²SCAN the H that is given off ends bonded to Si91, and not as a free atom.", "In HSE06 the path from the end has to climb at least 1.01 eV out of a well past the top, which is more than its barrier. So no rate is given that way.", "In HSE06 the path passes a well of at least 1.01 eV, so it is more than one step, and only one of its tops was climbed.", "In HSE06 the path dips at least 1.01 eV under its start on that side of the top, so the barrier from that dip is higher.", "In r²SCAN the path from the end has to climb at least 0.89 eV out of a well past the top, which is more than its barrier. So no rate is given that way.", "In r²SCAN the path passes a well of at least 0.89 eV, so it is more than one step, and only one of its tops was climbed.", "In r²SCAN the path dips at least 0.89 eV under its start on that side of the top, so the barrier from that dip is higher."], "conventions": "The reaction energy is the end's less the start's. Each is this route's own local minimum, with the reactants or the products side by side, and their lowest form can lie well under it. Atoms keep their numbers in the clean stack, but for added ones and the site's own H, which follow those, and z runs across the layers. Each near atom is given in one periodic image, so a bond may cross the cell's edge. An IAO charge is an atom's charge in our DFT code's intrinsic atomic orbitals.", "bonds_in_HSE06": {"broken": ["O216–H257", "F256–H257"], "formed": ["Si91–H257", "Si97–F256", "Al127–F256"]}, "barrier_eV": {"HSE06": 0.61, "HISS": 0.73, "LC-ωPBE": 0.86, "r²SCAN": 0.5, "r²SCAN+rVV10": 0.51, "RPBE": 0.5}, "reverse_barrier_eV": {"HSE06": 0.47, "HISS": 0.59, "LC-ωPBE": 0.63, "r²SCAN": 0.43, "r²SCAN+rVV10": 0.4, "RPBE": 0.35}, "reaction_energy_eV": {"HSE06": 0.14, "HISS": 0.14, "LC-ωPBE": 0.23, "r²SCAN": 0.08, "r²SCAN+rVV10": 0.12, "RPBE": 0.14}, "eV over the neutral dangling bond alone and HF in the gas": {"start": {"HSE06": -0.18, "HISS": -0.21, "LC-ωPBE": -0.21, "r²SCAN": -0.38, "r²SCAN+rVV10": -0.55, "RPBE": 0.22}, "top": {"HSE06": 0.43, "HISS": 0.52, "LC-ωPBE": 0.65, "r²SCAN": 0.12, "r²SCAN+rVV10": -0.04, "RPBE": 0.71}, "end": {"HSE06": -0.04, "HISS": -0.07, "LC-ωPBE": 0.02, "r²SCAN": -0.3, "r²SCAN+rVV10": -0.44, "RPBE": 0.36}}, "eV over the neutral passivated site alone and a free H atom": {"start": {"HSE06": -0.87, "HISS": -0.75, "LC-ωPBE": -0.69, "r²SCAN": -0.98, "r²SCAN+rVV10": -1.07, "RPBE": -0.91}, "top": {"HSE06": -0.26, "HISS": -0.02, "LC-ωPBE": 0.17, "r²SCAN": -0.48, "r²SCAN+rVV10": -0.55, "RPBE": -0.42}, "end": {"HSE06": -0.73, "HISS": -0.61, "LC-ωPBE": -0.46, "r²SCAN": -0.9, "r²SCAN+rVV10": -0.95, "RPBE": -0.77}}, "reaction_energy_between_the_separated_parts_eV": {"HSE06": 0.69, "HISS": 0.54, "LC-ωPBE": 0.48, "r²SCAN": 0.6, "r²SCAN+rVV10": 0.52, "RPBE": 1.13}, "agreement_of_the_functionals": {"spread_of_the_barrier": "0.36 eV, or 59% of HSE06's barrier", "all_give_the_reaction_energy_one_sign": true}, "paths": {"HSE06": {"distance_along_it_angstrom": [0.0, 1.13, 2.05, 3.25, 3.73, 4.74, 5.76], "uncorrected_energy_eV": [0.0, -0.63, -0.69, -1.0, -1.01, 0.61, 0.14], "lengths_angstrom": {"Si91–H257": [3.06, 3.33, 3.3, 3.12, 2.96, 1.9, 1.55], "Si97–F256": [2.85, 1.75, 1.69, 1.73, 1.74, 1.68, 1.68], "Al127–F256": [3.58, 3.22, 2.9, 1.96, 1.92, 2.0, 2.0], "O216–H257": [1.3, 0.99, 0.98, 0.96, 0.97, 1.56, 2.53], "F256–H257": [1.05, 1.54, 1.63, 2.02, 2.23, 2.28, 2.36]}}, "r²SCAN": {"distance_along_it_angstrom": [0.0, 0.92, 1.96, 2.98, 3.56, 4.48, 5.47], "uncorrected_energy_eV": [0.0, -0.41, -0.63, -0.8, -0.89, 0.5, 0.08], "lengths_angstrom": {"Si91–H257": [3.06, 3.27, 3.23, 3.06, 2.89, 1.9, 1.55], "Si97–F256": [2.85, 1.87, 1.69, 1.7, 1.74, 1.69, 1.68], "Al127–F256": [3.58, 3.29, 2.91, 2.18, 1.93, 1.99, 2.0], "O216–H257": [1.27, 1.0, 0.98, 0.97, 0.97, 1.55, 2.49], "F256–H257": [1.08, 1.46, 1.66, 2.06, 2.24, 2.29, 2.36]}}}, "hydrogen's_vibrations_in_r²SCAN": {"moving_atoms_with_all_others_held": ["H257"], "harmonic_modes_per_cm": {"start": [1115, 1357, 1411], "top": ["1122i", 775, 935], "end": [452, 695, 1771]}, "zero_point_energy_to_add_eV": {"barrier": {"H": -0.135, "D": -0.095}, "reverse_barrier": {"H": -0.075, "D": -0.053}, "reaction_energy": {"H": -0.06, "D": -0.042}}}, "electrons_in_HSE06": {"gap of Si, eV": 1.13, "start": {"iao_charges": {"F256": -0.55, "H257": 0.41, "Si97": -0.01}, "hirshfeld_spins": {"Si97": 0.44, "Al127": 0.08}, "localised orbitals over the valence edge of Si": [{"eV": -0.28, "spin": "up", "filling": 1.0, "largest_shares": {"Si97": 0.26, "Si98": 0.04}}, {"eV": 1.06, "spin": "down", "filling": 0.0, "largest_shares": {"Si97": 0.3, "Si98": 0.07, "Al127": 0.05}}]}, "top": {"iao_charges": {"F256": -0.47, "H257": 0.14, "Si97": 0.42}, "hirshfeld_spins": {"Si97": 0.13, "Si100": 0.11, "H257": 0.09, "Si91": 0.09}, "localised orbitals over the valence edge of Si": [{"eV": 0.68, "spin": "up", "filling": 1.0, "largest_shares": {"Si97": 0.12, "H257": 0.1, "Si100": 0.1, "Si91": 0.07}}]}, "end": {"iao_charges": {"F256": -0.47, "H257": -0.02, "Si97": 0.42}, "hirshfeld_spins": {"Si100": 0.16, "Si91": 0.11, "Si97": 0.11, "Si92": 0.07}, "localised orbitals over the valence edge of Si": [{"eV": 0.57, "spin": "up", "filling": 1.0, "largest_shares": {"Si100": 0.13, "Si97": 0.11, "Si91": 0.09, "H257": 0.08}}]}}, "ends_in_HSE06": {"start": [{"atom": "F256", "bonds_angstrom": {"H257": 1.049}}, {"atom": "H257", "bonds_angstrom": {"F256": 1.049, "O216": 1.302}, "bond_angles_degrees": [170.6]}, {"atom": "Si97", "bonds_angstrom": {"Si91": 2.297, "Si94": 2.303, "Si98": 2.351}, "bond_angles_degrees": [108.7, 111.7, 122.1]}], "end": [{"atom": "F256", "bonds_angstrom": {"Si97": 1.682, "Al127": 2.002}, "bond_angles_degrees": [125.0]}, {"atom": "H257", "bonds_angstrom": {"Si91": 1.549}}, {"atom": "Si97", "bonds_angstrom": {"F256": 1.682, "Si94": 2.27, "Si91": 2.349, "Si98": 2.368}, "bond_angles_degrees": [95.6, 103.5, 105.2, 108.0, 110.8, 128.3]}]}, "near_atoms_in_HSE06_angstrom": {"start": {"H257": [-0.93, -0.15, 0.75], "O216": [-0.2, 0.34, 1.71], "Si91": [0.0, -0.08, -2.16], "F256": [-1.56, -0.66, 0.09], "Si100": [1.23, -1.62, -0.91], "O111": [2.06, -0.99, 0.32], "Si97": [-0.88, 1.81, -1.18], "Al127": [0.12, 2.06, 1.7], "O105": [0.2, -2.8, -0.39], "Al214": [-0.69, -0.98, 2.9], "Al137": [2.25, -1.51, 1.95], "O248": [0.71, -2.23, 2.48], "O109": [0.74, 3.58, 0.74], "Si98": [0.74, 3.49, -0.93], "Si82": [1.41, 1.25, -3.45], "Si83": [-1.48, -1.46, -3.33], "O139": [-2.26, -0.15, 3.33], "O213": [-1.71, -2.56, 2.65], "O115": [-4.08, -1.03, 0.98], "O205": [-1.18, 3.21, 2.1], "Si96": [-2.76, -2.77, -1.78], "O245": [-3.62, 1.73, 2.1], "Si94": [-2.84, 2.77, -1.92], "Si104": [-4.44, -1.67, -0.44], "Al169": [-2.55, 2.74, 3.09], "Si73": [-0.05, 2.66, -4.68], "Si81": [-1.5, 4.05, -3.41]}, "top, those over 0.1 Å from the start": {"H257": [0.0, 0.0, 0.0], "O216": [0.04, 0.19, 1.55], "Si91": [-0.04, -0.09, -1.89], "F256": [-1.43, 1.75, 0.32], "Si100": [1.27, -1.75, -0.9], "O111": [2.2, -1.17, 0.27], "Si97": [-1.06, 1.91, -1.31], "Al127": [0.02, 1.97, 1.68], "Al214": [-0.61, -1.0, 2.79], "O109": [0.59, 3.48, 0.66], "Si82": [1.35, 1.21, -3.33], "O139": [-2.14, -0.1, 3.24], "O115": [-3.83, -0.98, 0.87], "O205": [-1.1, 3.2, 2.32], "Si94": [-2.97, 2.89, -2.06], "Si81": [-1.55, 4.12, -3.48]}, "end, those over 0.1 Å from the start": {"H257": [0.11, -0.16, -0.66], "O216": [0.19, 0.19, 1.84], "F256": [-1.25, 1.52, 0.28], "Si100": [1.29, -1.74, -0.96], "O111": [2.15, -1.11, 0.23], "Si97": [-1.03, 1.88, -1.35], "Al127": [0.06, 1.92, 1.74], "O105": [0.1, -2.73, -0.42], "Al137": [2.18, -1.43, 1.93], "O248": [0.76, -2.33, 2.49], "O109": [0.61, 3.46, 0.65], "O139": [-2.16, -0.12, 3.27], "O115": [-3.84, -0.99, 0.88], "O205": [-1.12, 3.17, 2.26], "Si94": [-2.95, 2.88, -2.02]}}, "run_times": ["r²SCAN relaxation in our DFT code (255 atoms): 63 s on 16 vCPUs (AMD EPYC).", "r²SCAN single point with a search for lower states in our DFT code, 6 runs (254 to 256 atoms): 106 to 446 s each on 16 vCPUs (AMD EPYC, Intel Xeon).", "sketches of the reaction's routes from a model of springs: 3 s on 2 vCPUs (AMD EPYC).", "searches for saddles and their ends with a learned potential, and not DFT (256 atoms): 125 s on one shared H100.", "r²SCAN single point in our DFT code, 3 runs (256 atoms): 55 to 155 s each on 16 vCPUs (AMD EPYC, Intel Xeon).", "r²SCAN relaxation of a reaction's end in our DFT code, 8 runs (254 to 256 atoms): 71 to 496 s each on 16 vCPUs (AMD EPYC, Intel Xeon).", "search of the reaction's routes with the learned potential PET-MAD (256 atoms): 830 s on 16 vCPUs (AMD EPYC).", "r²SCAN elastic band in our DFT code (256 atoms): 4,259 s on 16 vCPUs (AMD EPYC 9755).", "HSE06 relaxation in our DFT code (255 atoms): 289 s on 16 vCPUs (AMD EPYC).", "HSE06 single point with a search for lower states in our DFT code (255 atoms): 433 s on 32 vCPUs (AMD EPYC).", "HSE06 relaxation of a reaction's end in our DFT code, 3 runs (256 atoms): 565 to 1,882 s each on 16 vCPUs (AMD EPYC, Intel Xeon).", "HSE06 elastic band in our DFT code (256 atoms): 6,065 s on 32 vCPUs (AMD EPYC).", "HSE06 single point with a search for lower states in our DFT code, 4 runs (255 to 256 atoms): 33 to 51 s each on one H100.", "HSE06 relaxation of a reaction's end in our DFT code (254 atoms): 20 s on one H200.", "HSE06 single point with a search for lower states in our DFT code (254 atoms): 28 s on one H200.", "HSE06 relaxation of a reaction's end in our DFT code (255 atoms): 16 s on one H100.", "HISS single point with a search for lower states in our DFT code, 4 runs (255 to 256 atoms): 49 to 65 s each on one H100.", "HISS single point with a search for lower states in our DFT code (255 atoms): 512 s on 32 vCPUs (AMD EPYC).", "HISS single point with a search for lower states in our DFT code (254 atoms): 44 s on one H200.", "RPBE single point with a search for lower states in our DFT code, 6 runs (254 to 256 atoms): 116 to 220 s each on 16 vCPUs (AMD EPYC, Intel Xeon).", "r²SCAN+rVV10 single point with a search for lower states in our DFT code, 6 runs (254 to 256 atoms): 167 to 501 s each on 16 vCPUs (AMD EPYC, Intel Xeon).", "LC-ωPBE single point with a search for lower states in our DFT code, 4 runs (255 to 256 atoms): 66 to 101 s each on one H100.", "LC-ωPBE single point with a search for lower states in our DFT code, 2 runs (254 to 255 atoms): 66 to 74 s each on one H200.", "r²SCAN displacements of hydrogen in our DFT code, 3 runs (256 atoms): 387 to 1,306 s each on 16 vCPUs (Intel Xeon)."]}